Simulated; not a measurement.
{"material": "amorphous Be₀.₆Si₀.₄O₁.₄ on GaN", "family": "amorphous insulators on GaN and silicon carbide", "design": {"channel": "GaN", "host": "Be", "guest": "Si", "share": 0.4, "nitrogen": 0}, "what": "one cell of amorphous Be₀.₆Si₀.₄O₁.₄", "formula": "Be33O77Si22", "method": "Quenched from the melt with the learned potential PET-MAD, which also gave the vibrations, and relaxed with its cell in r²SCAN (our DFT code). The gap with vibrations is from one snapshot, so its difference from the gap at rest is noisy. A gap is at Γ. It passes over one filled level for every 20 anions, and up to as many empty ones that are spread over fewer than ten atoms. The optical permittivity is from r²SCAN in VASP.", "check_against_measurements": {"summary": "Barriers for holes were compared with 18 photoemission values from three groups, mostly of simple oxides on GaN. A change of insulator within one group's values was 0.63 eV off, against 1.03 eV for predicting no change, but among the metal oxides alone it was hardly better than predicting no change. Barriers for electrons failed the same check (1.6 eV off, no better than no change), and oxynitrides, the interface's own dipole and the other properties are unchecked.", "properties": {"barrier for holes": {"bar": "missed, with an error in a change of 0.63 eV, where 0.5 was allowed and predicting no change gives 1.03", "least_change_taken_as_resolved": "0.65 eV"}}, "failed": {"barrier for electrons": "an error in a change of 1.63 eV, against a bar of 0.50 and 1.60 for predicting no change"}}, "known_limit": "Against 12 measured cases on GaN and SiC, ten of this method's conduction edges were within about 0.8 eV, as often high as low. MgO's was about 3 eV too low, and that of an oxide of Al and Ti 1.5 eV too high. So a change in the barrier for electrons between insulators was no better than predicting none.", "caveats": ["By our own rule, a cell is partly crystallised if its cations' strongest Bragg peak is over half a perfect crystal's. Glassy ones have 0.15 to 0.4 of it, and some lie between.", "The hybrid's gaps of these glasses can miss those of real films by about 2 eV either way. Silica's is 9.9 eV against a measured 8.9 (Afanas'ev and Stesmans, 2000), and MgO's barriers on GaN are 2.3 eV for holes and 0.1 for electrons, against a measured 1.2 and 2.8 (Supardan and colleagues, 2019)."], "quench_ps": 13.8, "partly_crystallised": false, "density_g_cm3": 2.228, "optical_permittivity_zz": 2.324, "gap_ev": {"r2scan": 5.172, "hse06": 6.299, "dielectric_dependent_pbe0": 8.863, "dielectric_dependent_pbe0_with_vibrations": 8.425}, "cations": {"Be": {"anions_around": 3.273, "median_bond_angstrom": 1.576}, "Si": {"anions_around": 4.045, "median_bond_angstrom": 1.629}}, "largest_force_left_ev_angstrom": 0.02, "structure_from_learned_potential": {"lattice_angstrom": [[11.704, 0.0, 0.0], [0.0, 11.704, 0.0], [0.0, 0.0, 11.704]], "sites_fractional": [["Si", 0.8173, 0.9923, 0.0843], ["O", 0.0749, 0.8699, 0.8769], ["Be", 0.8986, 0.8592, 0.4316], ["O", 0.0737, 0.5547, 0.5528], ["O", 0.5622, 0.4631, 0.6928], ["O", 0.138, 0.6602, 0.9316], ["Be", 0.4875, 0.1669, 0.5481], ["O", 0.2592, 0.389, 0.675], ["O", 0.3165, 0.1943, 0.3315], ["Be", 0.5299, 0.3229, 0.6987], ["Si", 0.4545, 0.4585, 0.3863], ["O", 0.9903, 0.0424, 0.2629], ["Be", 0.5, 0.5299, 0.7916], ["Be", 0.9678, 0.6954, 0.2654], ["Si", 0.1429, 0.7566, 0.8353], ["Be", 0.6892, 0.9955, 0.5342], ["Be", 0.7962, 0.0558, 0.74], ["O", 0.4483, 0.2901, 0.5867], ["O", 0.083, 0.7147, 0.7122], ["Si", 0.1861, 0.2649, 0.6831], ["O", 0.7361, 0.5899, 0.8283], ["Be", 0.2107, 0.5845, 0.0142], ["Be", 0.2188, 0.2498, 0.2647], ["Be", 0.3497, 0.2328, 0.8431], ["Be", 0.8573, 0.0628, 0.4958], ["O", 0.7498, 0.9838, 0.2033], ["O", 0.4959, 0.3391, 0.3284], ["Be", 0.5656, 0.1491, 0.7492], ["O", 0.5111, 0.9828, 0.9894], ["O", 0.4119, 0.5443, 0.2853], ["O", 0.963, 0.6853, 0.1317], ["Be", 0.3623, 0.2982, 0.0917], ["O", 0.5051, 0.0681, 0.642], ["O", 0.3158, 0.8879, 0.339], ["O", 0.2967, 0.6111, 0.1035], ["O", 0.5862, 0.7955, 0.0933], ["O", 0.4326, 0.6381, 0.7806], ["O", 0.0518, 0.2663, 0.6868], ["O", 0.6673, 0.6476, 0.6048], ["Be", 0.5241, 0.4765, 0.0151], ["Be", 0.943, 0.5612, 0.0937], ["Si", 0.0199, 0.5801, 0.6744], ["Si", 0.2671, 0.9124, 0.4678], ["O", 0.0453, 0.2845, 0.0344], ["O", 0.4734, 0.862, 0.747], ["O", 0.1177, 0.2085, 0.34], ["Si", 0.9321, 0.3212, 0.1097], ["Be", 0.7709, 0.2068, 0.0239], ["O", 0.9776, 0.5925, 0.3388], ["O", 0.5587, 0.4739, 0.896], ["O", 0.3855, 0.884, 0.1524], ["O", 0.076, 0.9356, 0.6662], ["O", 0.8119, 0.3252, 0.0472], ["O", 0.9546, 0.9671, 0.4805], ["O", 0.9547, 0.4515, 0.1657], ["Be", 0.671, 0.4647, 0.8215], ["Si", 0.022, 0.9708, 0.7937], ["O", 0.9294, 0.5454, 0.9623], ["O", 0.2892, 0.2763, 0.9672], ["O", 0.4225, 0.419, 0.0834], ["O", 0.9272, 0.2491, 0.2271], ["Si", 0.4864, 0.9317, 0.6301], ["O", 0.7272, 0.0318, 0.4148], ["Si", 0.77, 0.2862, 0.7017], ["O", 0.5548, 0.9275, 0.3095], ["Si", 0.3256, 0.3488, 0.5601], ["Be", 0.2634, 0.879, 0.2121], ["Si", 0.4765, 0.8587, 0.0466], ["O", 0.0587, 0.5044, 0.7791], ["Si", 0.4612, 0.205, 0.3096], ["Si", 0.8128, 0.621, 0.9374], ["O", 0.6535, 0.0597, 0.8124], ["O", 0.8234, 0.3311, 0.5854], ["Be", 0.7717, 0.6375, 0.7074], ["O", 0.2662, 0.793, 0.7858], ["O", 0.7421, 0.6223, 0.0538], ["O", 0.7333, 0.9448, 0.9836], ["O", 0.7813, 0.0404, 0.6091], ["O", 0.6001, 0.141, 0.2493], ["O", 0.9142, 0.1788, 0.439], ["O", 0.2324, 0.3212, 0.1574], ["O", 0.8596, 0.1136, 0.045], ["Si", 0.1752, 0.3333, 0.0284], ["O", 0.7608, 0.7868, 0.7185], ["Be", 0.5605, 0.1673, 0.1258], ["Be", 0.8983, 0.311, 0.486], ["Be", 0.9522, 0.4693, 0.2981], ["Be", 0.0559, 0.5277, 0.9032], ["O", 0.6102, 0.8848, 0.5713], ["O", 0.8819, 0.9536, 0.7957], ["O", 0.5289, 0.5841, 0.0958], ["O", 0.1396, 0.886, 0.1857], ["O", 0.1914, 0.031, 0.4727], ["Be", 0.0746, 0.9721, 0.5315], ["Si", 0.4053, 0.544, 0.1495], ["O", 0.546, 0.516, 0.4654], ["Be", 0.8282, 0.8359, 0.8181], ["O", 0.1666, 0.827, 0.5092], ["O", 0.8885, 0.6089, 0.663], ["Be", 0.2185, 0.1604, 0.4302], ["O", 0.9529, 0.4054, 0.4114], ["O", 0.3789, 0.9068, 0.5482], ["O", 0.6392, 0.2388, 0.675], ["Be", 0.4378, 0.8986, 0.2783], ["Si", 0.9863, 0.1691, 0.3199], ["O", 0.8492, 0.1808, 0.7583], ["O", 0.7963, 0.8014, 0.4856], ["Be", 0.0005, 0.5255, 0.4542], ["O", 0.8664, 0.7542, 0.923], ["O", 0.3334, 0.4335, 0.4543], ["Si", 0.3998, 0.7641, 0.8143], ["O", 0.9573, 0.8223, 0.3109], ["O", 0.1537, 0.4658, 0.9893], ["O", 0.9284, 0.9015, 0.1004], ["Si", 0.0125, 0.9151, 0.221], ["O", 0.0459, 0.0967, 0.8297], ["Be", 0.5913, 0.5377, 0.5823], ["Si", 0.6547, 0.0193, 0.2984], ["O", 0.477, 0.2394, 0.8057], ["Si", 0.711, 0.7788, 0.588], ["O", 0.4101, 0.7874, 0.9499], ["Be", 0.9277, 0.777, 0.0431], ["O", 0.2318, 0.2412, 0.5407], ["O", 0.4398, 0.207, 0.1572], ["Be", 0.1172, 0.8132, 0.628], ["Be", 0.625, 0.6735, 0.0847], ["O", 0.2586, 0.1853, 0.7642], ["O", 0.7576, 0.3739, 0.8043], ["O", 0.6417, 0.155, 0.02], ["Si", 0.6322, 0.0333, 0.945], ["O", 0.4911, 0.1323, 0.426], ["Be", 0.9824, 0.1917, 0.7676]]}, "structure_after_r2scan": {"lattice_angstrom": [[11.504, 0.261, 0.203], [0.261, 11.781, 0.121], [0.203, 0.121, 11.817]], "sites_fractional": [["Si", 0.8275, 0.9958, 0.0776], ["O", 0.068, 0.8654, 0.8702], ["Be", 0.902, 0.8577, 0.4322], ["O", 0.0666, 0.5497, 0.5565], ["O", 0.5367, 0.4631, 0.683], ["O", 0.136, 0.6615, 0.933], ["Be", 0.4894, 0.1662, 0.5466], ["O", 0.2482, 0.3928, 0.6647], ["O", 0.3214, 0.1981, 0.3372], ["Be", 0.5188, 0.3267, 0.6945], ["Si", 0.4582, 0.46, 0.3843], ["O", 0.9906, 0.0407, 0.2577], ["Be", 0.5037, 0.5242, 0.7932], ["Be", 0.965, 0.695, 0.2653], ["Si", 0.1431, 0.7524, 0.8316], ["Be", 0.691, 0.9889, 0.5278], ["Be", 0.7878, 0.0553, 0.7308], ["O", 0.4449, 0.288, 0.5818], ["O", 0.0885, 0.7094, 0.7106], ["Si", 0.177, 0.2726, 0.6825], ["O", 0.7297, 0.5892, 0.845], ["Be", 0.2064, 0.5909, 0.0229], ["Be", 0.2208, 0.2482, 0.2682], ["Be", 0.3402, 0.2378, 0.8475], ["Be", 0.8553, 0.0617, 0.4902], ["O", 0.758, 0.9833, 0.1964], ["O", 0.5035, 0.3404, 0.3274], ["Be", 0.5602, 0.1528, 0.7485], ["O", 0.5166, 0.9878, 0.9933], ["O", 0.4169, 0.5474, 0.2828], ["O", 0.9542, 0.6853, 0.1346], ["Be", 0.3625, 0.3024, 0.0952], ["O", 0.5036, 0.069, 0.6423], ["O", 0.3237, 0.889, 0.3404], ["O", 0.293, 0.62, 0.1076], ["O", 0.5949, 0.7892, 0.0773], ["O", 0.4487, 0.6417, 0.8023], ["O", 0.0402, 0.2712, 0.6826], ["O", 0.6656, 0.6432, 0.6106], ["Be", 0.5211, 0.4733, 0.0124], ["Be", 0.9049, 0.5679, 0.1017], ["Si", 0.0243, 0.5764, 0.6826], ["Si", 0.2731, 0.9095, 0.4691], ["O", 0.0418, 0.2965, 0.0398], ["O", 0.4749, 0.8636, 0.7476], ["O", 0.118, 0.1992, 0.3373], ["Si", 0.9222, 0.3292, 0.1153], ["Be", 0.775, 0.2093, 0.0206], ["O", 0.9762, 0.5923, 0.3414], ["O", 0.5623, 0.4579, 0.8953], ["O", 0.3948, 0.8832, 0.155], ["O", 0.0762, 0.9288, 0.6599], ["O", 0.8039, 0.3277, 0.0492], ["O", 0.9569, 0.9641, 0.4768], ["O", 0.9292, 0.4562, 0.1737], ["Be", 0.6879, 0.4594, 0.8484], ["Si", 0.0162, 0.9653, 0.7848], ["O", 0.9338, 0.5454, 0.9666], ["O", 0.2895, 0.2787, 0.9738], ["O", 0.4175, 0.4238, 0.0845], ["O", 0.9221, 0.2488, 0.2273], ["Si", 0.4868, 0.9341, 0.6314], ["O", 0.7349, 0.0214, 0.4077], ["Si", 0.7656, 0.2873, 0.6932], ["O", 0.5628, 0.9276, 0.305], ["Si", 0.3202, 0.3479, 0.5534], ["Be", 0.2717, 0.8757, 0.2171], ["Si", 0.4818, 0.8619, 0.043], ["O", 0.0719, 0.5031, 0.7864], ["Si", 0.4683, 0.2081, 0.3114], ["Si", 0.8178, 0.6232, 0.9392], ["O", 0.651, 0.0614, 0.81], ["O", 0.8138, 0.3332, 0.5747], ["Be", 0.7645, 0.6339, 0.72], ["O", 0.2693, 0.7873, 0.7847], ["O", 0.7557, 0.6121, 0.0648], ["O", 0.744, 0.9522, 0.9802], ["O", 0.7739, 0.0417, 0.6016], ["O", 0.6065, 0.1417, 0.2465], ["O", 0.9118, 0.1768, 0.4359], ["O", 0.2295, 0.3231, 0.1634], ["O", 0.8686, 0.1165, 0.0393], ["Si", 0.1735, 0.3392, 0.0368], ["O", 0.75, 0.7816, 0.7253], ["Be", 0.5659, 0.1714, 0.1248], ["Be", 0.8977, 0.3092, 0.4802], ["Be", 0.9478, 0.473, 0.3019], ["Be", 0.0628, 0.53, 0.9098], ["O", 0.6122, 0.8827, 0.5694], ["O", 0.875, 0.9486, 0.7837], ["O", 0.5302, 0.5815, 0.0879], ["O", 0.1477, 0.8798, 0.1885], ["O", 0.192, 0.0286, 0.4754], ["Be", 0.0729, 0.9735, 0.5309], ["Si", 0.4041, 0.5482, 0.1492], ["O", 0.5472, 0.5179, 0.4611], ["Be", 0.8229, 0.8338, 0.8158], ["O", 0.1801, 0.8176, 0.508], ["O", 0.8895, 0.6083, 0.6892], ["Be", 0.2187, 0.1584, 0.4335], ["O", 0.9595, 0.4029, 0.4109], ["O", 0.3834, 0.9099, 0.549], ["O", 0.6343, 0.2431, 0.6762], ["Be", 0.4458, 0.8994, 0.2762], ["Si", 0.9856, 0.1651, 0.3158], ["O", 0.8427, 0.1765, 0.7464], ["O", 0.8066, 0.7943, 0.4953], ["Be", 0.0029, 0.5211, 0.4545], ["O", 0.8628, 0.7552, 0.9247], ["O", 0.3322, 0.4351, 0.4494], ["Si", 0.4042, 0.7679, 0.8206], ["O", 0.9563, 0.8223, 0.3084], ["O", 0.1577, 0.4723, 0.0003], ["O", 0.9406, 0.9017, 0.0947], ["Si", 0.016, 0.9129, 0.2184], ["O", 0.0396, 0.0894, 0.817], ["Be", 0.5831, 0.5372, 0.5808], ["Si", 0.6615, 0.0177, 0.2943], ["O", 0.4667, 0.2413, 0.8028], ["Si", 0.712, 0.7726, 0.5931], ["O", 0.4049, 0.8045, 0.9513], ["Be", 0.9314, 0.7769, 0.0424], ["O", 0.2286, 0.2404, 0.5411], ["O", 0.4438, 0.2137, 0.1598], ["Be", 0.1209, 0.806, 0.6228], ["Be", 0.6293, 0.6655, 0.0841], ["O", 0.2442, 0.1995, 0.7742], ["O", 0.7656, 0.3764, 0.7925], ["O", 0.6452, 0.1592, 0.0153], ["Si", 0.6365, 0.039, 0.9438], ["O", 0.501, 0.1329, 0.4261], ["Be", 0.9758, 0.1877, 0.7584]]}, "run_times": ["r²SCAN and HSE06 on the channel's crystal in our DFT code (4 atoms): 11 s on 16 vCPUs (Intel Xeon).", "melt, quench and vibrations of the glass with PET-MAD, 6 runs (132 atoms): 2,958 to 4,995 s each on 4 vCPUs (AMD EPYC).", "r²SCAN relaxation of the glass in our DFT code, 6 runs (132 atoms): 100 to 735 s each on 16 vCPUs (AMD EPYC, Intel Xeon).", "levels of the glass in our DFT code, once with HSE06 and twice with dielectric-dependent PBE0, 6 runs (132 atoms): 166 to 368 s each on 16 vCPUs (AMD EPYC, Intel Xeon).", "melt and quench of the insulator on the channel with PET-MAD, 10 runs (314 atoms): 649 to 1,782 s each on 16 vCPUs (AMD EPYC, Intel Xeon).", "r²SCAN relaxation of the stack in our DFT code, 10 runs (404 atoms): 347 to 1,100 s each on 16 vCPUs (AMD EPYC, Intel Xeon)."]}